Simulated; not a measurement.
{"formula": "LiPd2Ge", "space_group": "Fm-3m", "property": "relaxed structure and ground state", "method": {"name": "r²SCAN", "program": "VASP 6.6.1", "in_general": "The crystal is relaxed with density functional theory in VASP, a plane-wave PAW code, using r²SCAN, a meta-GGA functional, with spin. DFT starts from a learned potential's guess (PET-MAD or PET-OMat) where that lies near the starting structure, and from the starting structure too where the guess goes far. A few collinear magnetic orders are tried wherever a moment survives, and the relaxation keeps the starting symmetry unless such an order lowers it. All this is at 0 K, for perfectly ordered crystals, without zero-point energy, spin–orbit coupling, a Hubbard U or long-range dispersion forces. VASP gives the energies, forces and stresses, and our own optimiser moves the atoms and the cell, with the stress corrected for the finite cutoff."}, "values": {"volume_Å3_per_atom": 13.69, "density_g_per_cm3": 8.86, "formation_energy_eV_per_atom": -0.586, "cohesive_energy_eV_per_atom": 3.99, "band_gap_eV": 0.0, "magnetic_order": "none"}, "structure": {"cell": {"a": 6.029}, "sites": [["Li", "4a", 0, 0, 0], ["Pd", "8c", 0.25, 0.25, 0.25], ["Ge", "4b", 0.5, 0.5, 0.5]], "relaxed_in": "r²SCAN", "starting_structure": "a calculated one from the Materials Project", "before_relaxation": {"space_group": "Fm-3m", "cell": {"a": 6.024}, "sites": [["Li", "4a", 0, 0, 0], ["Pd", "8c", 0.25, 0.25, 0.25], ["Ge", "4b", 0.5, 0.5, 0.5]]}}, "notes_on_the_results": {"notes": ["Relaxed LiPd₂Ge: space group Fm-3m, 4 atoms in the primitive cell, 13.69 Å³ per atom, 8.86 g/cm³", "Neighbours: Li has 8 Pd at 2.61 Å and 6 Ge at 3.01 Å. Pd has 4 Ge at 2.61 Å, 4 Li at 2.61 Å and 6 Pd at 3.01 Å. Ge has 8 Pd at 2.61 Å and 6 Li at 3.01 Å.", "Formation energy: −0.586 eV per atom, from bcc Li (space group Im-3m), fcc Pd (space group Fm-3m, ferromagnetic in r²SCAN, unlike the real metal; the moments lower it by about 10 meV per atom) and Ge (space group Fd-3m).", "Magnetism: no moments. No lower state came from starting with parallel or opposed spins.", "Band gap (r²SCAN): none, so it is a metal. The density of states at the Fermi level, averaged over about 0.1 eV, is 0.41 per eV per atom."]}, "run_times": {"this_calculation": ["VASP, r²SCAN single point, 9 runs (light settings): from 26 s (4 atoms, 432 k-points) to 3.6 min (8 atoms, 256 k-points, spin-polarised) on 4 vCPUs (Intel Xeon), summing to 17 min.", "The learned potential PET-OMat, finite-difference Hessian to precondition DFT's relaxation, 2 runs (4 atoms): 8 to 9 s each on 4 vCPUs (Intel Xeon).", "VASP, r²SCAN relaxation (4 atoms, 7×7×7 k-mesh, 2 steps): 72 s on 4 vCPUs (Intel Xeon).", "VASP, r²SCAN relaxation (4 atoms, 2,000 k-points, 2 steps): 2.1 min on 16 vCPUs (AMD EPYC).", "VASP, r²SCAN single point with band energies (4 atoms, 9×9×9 k-mesh, bands at 83 k-points): 1.9 min on 4 vCPUs (Intel Xeon).", "Together these used 1.9 vCPU-hours."]}}